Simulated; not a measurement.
{"formula": "SrPbSn2Br8", "space_group": "P2/m", "property": "refractive index and optical absorption", "method": {"name": "r²SCAN with spin–orbit coupling, by independent particles, with the shift that would give HSE06's gap without the coupling, and without excitons, local fields or phonons", "program": "dft", "known_error": "In our tests it missed 15 measured gaps of compounds of Tl, Pb or Bi by 0.4 eV on average, mostly too low, and eight refractive indices were 4% too high."}, "notes": ["Each transition is smeared by 0.1 eV, which limits how well an onset is placed.", "In our tests on five halides of Tl or Pb, HSE06's gap with the coupling was 0.4 to 1.0 eV narrower than the measured one.", "The remaining notes are on the crystal's structure and ground state.", "Without spin–orbit coupling, the gap in r²SCAN+rVV10 of a halide of Tl or Pb is typically about 10% too narrow.", "With spin–orbit coupling a gap in r²SCAN+rVV10 is usually too narrow, so it needn't be nearer the real one than the gap without."], "values": {"refractive_index_at_long_wavelengths": 2.16, "electronic_permittivity": 4.68, "refractive_index_at_589_nm": 2.32, "refractive_index_at_589_nm_by_polarisation": {"at 45° from a": 2.3, "along b": 2.3, "at 45° from c": 2.36}, "birefringence_at_long_wavelengths": 0.038, "birefringence_at_589_nm": 0.06, "abbe_number": 8.0, "onset_of_direct_absorption_at_1_per_μm_eV": 2.84, "onset_above_band_gap_eV": 0.2, "onset_of_direct_absorption_at_10_per_μm_eV": 3.08, "direct_absorption_at_589_nm_per_μm": 0, "efficiency_of_an_ideal_solar_cell_0.5_μm_thick_by_direct_absorption_percent": 5.9}, "structure": {"cell": {"a": 6.779, "b": 8.926, "c": 7.052, "beta": 90.22}, "sites": [["Sr", "1a", 0, 0, 0], ["Pb", "1b", 0, 0.5, 0], ["Sn", "2l", 0.5, 0.251, 0.5], ["Br", "2m", 0.2507, 0, 0.6429], ["Br", "2n", 0.2492, 0.5, 0.6447], ["Br", "4o", 0.2571, 0.2515, 0.1496]], "relaxed_in": "r²SCAN+rVV10", "starting_structure": "a calculated one from the Alexandria database"}, "ground_state": {"method": "r²SCAN+rVV10", "program": "dft", "energy_above_hull_meV_per_atom": 57, "magnetic_order": "none"}, "notes_on_the_results": {"notes": ["Every transition is moved up by 0.44 eV, which without the coupling would make the least direct gap 3.17 eV, as in HSE06. The coupling narrows r²SCAN's least direct gap by 0.33 eV, to 2.40 eV, which the shift makes 2.84 eV. It narrows r²SCAN's band gap by 0.24 eV, and the same change turns the 2.88 eV in HSE06 into 2.64 eV.", "Some polarisation reaches 1 per μm at 2.84 eV, and at 2.94 eV all of them do, a spread of 0.09 eV. The first polarisation lies at 17° from c and the last at 15° from a, 89° apart.", "Up to 10 eV, the mean ε₂, smoothed by 0.1 eV, has peaks of 2.4 at 3.3 eV and 7.6 at 5.0 eV.", "Sunlight (AM1.5G) offers 4.6 mA/cm² above the band gap of 2.64 eV, of which a film 500 nm thick on a mirror, with no reflection at its front, absorbs 2.8 by direct transitions. With only the radiative loss of a perfect absorber with that gap, a film's efficiency would be 5.9%.", "Without the coupling, by the same functional and shift, absorption would reach 1 per μm at 3.28 eV, which is 0.40 eV above its band gap of 2.88 eV; the spread between polarisations would be 0.16 eV; the index at 589 nm would be 2.26; the Abbe number would be 11.3; a film's efficiency would be 2.1%."]}, "run_times": {"this_property": ["r²SCAN single point, 2 runs (12 atoms): 7 s (24 k-points) and 20 s (96 k-points) on 4 vCPUs (Intel Xeon).", "r²SCAN single point with band energies (12 atoms, 24 k-points, bands at 71 k-points): 11 s on 16 vCPUs (Intel Xeon).", "r²SCAN single point with band energies, 3 runs (12 atoms, 24 k-points): from 12 s (bands at 20 k-points) to 16 s (bands at 28 k-points) on 4 vCPUs (Intel Xeon), summing to 41 s.", "HSE06 single point with band energies (12 atoms, 24 k-points, bands at 7 k-points): 31 s on 16 vCPUs (Intel Xeon).", "r²SCAN+SOC single point with band energies (12 atoms, 24 k-points, with a search for the band edges over many further k-points): 12 s on 16 vCPUs (Intel Xeon).", "r²SCAN+SOC single point with independent-particle optics (12 atoms, 72 k-points, 576-point k-mesh for the optics, 264 bands): 8.1 min on 16 vCPUs (Intel Xeon).", "r²SCAN single point with independent-particle optics (12 atoms, 72 k-points, 576-point k-mesh for the optics, 132 bands): 58 s on 16 vCPUs (Intel Xeon).", "r²SCAN single point with independent-particle optics (12 atoms, 36 k-points, 18-point k-mesh for the optics, 132 bands, k·p interpolation between the k-points): 65 s on 4 vCPUs (Intel Xeon).", "Together these used 2.8 vCPU-hours."]}}